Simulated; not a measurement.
{"formula": "Pd4AuZn5", "space_group": "P4/mmm", "property": "electric field gradients and quadrupole couplings", "method": {"name": "r²SCAN", "program": "our DFT code", "known_error": "These runs use's own PAW data, which differ from the ground state's."}, "notes": ["The gradients are for atoms at rest. Vzz is the tensor's principal value of largest size. A coupling is the size of eQVzz/h, for the isotope's tabulated quadrupole moment Q (Stone, IAEA, INDC(NDS)-0833, 2021). A site's number counts its element's sites in the structure's order.", "Spin–orbit coupling is left out, which can move the gradients at and beside Au. In our tests it moved some heavy elements' by next to nothing, and Bi's in Bi₂Se₃ by over half."], "caution": "Some of these results are doubtful; see the notes after them.", "values": {"sites": {"Pd1": {"Vzz_1e21_V_per_m2": 4.8, "asymmetry": 0.0, "isotope": "105Pd", "quadrupole_coupling_size_MHz": 76.6, "highest_NQR_line_MHz": 23.0}, "Pd2": {"Vzz_1e21_V_per_m2": 3.82, "asymmetry": 0.0, "isotope": "105Pd", "quadrupole_coupling_size_MHz": 61.0, "highest_NQR_line_MHz": 18.3}, "Au": {"Vzz_1e21_V_per_m2": 9.31, "asymmetry": 0.0, "Vzz_axis": "along c", "isotope": "197Au", "quadrupole_coupling_size_MHz": 123, "highest_NQR_line_MHz": 61.6}, "Zn1": {"Vzz_1e21_V_per_m2": -1.67, "asymmetry": 0.0, "isotope": "67Zn", "quadrupole_coupling_size_MHz": 4.94, "highest_NQR_line_MHz": 1.48}, "Zn2": {"Vzz_1e21_V_per_m2": -1.03, "asymmetry": 0.0, "isotope": "67Zn", "quadrupole_coupling_size_MHz": 3.05, "highest_NQR_line_MHz": 0.915}, "Zn3": {"Vzz_1e21_V_per_m2": -1.7, "asymmetry": 0.0, "isotope": "67Zn", "quadrupole_coupling_size_MHz": 5.02, "highest_NQR_line_MHz": 1.51}}}, "structure": {"cell": {"a": 2.906, "c": 16.912}, "sites": [["Pd", "2g", 0, 0, 0.2067], ["Pd", "2g", 0, 0, 0.4022], ["Au", "1a", 0, 0, 0], ["Zn", "1d", 0.5, 0.5, 0.5], ["Zn", "2h", 0.5, 0.5, 0.1093], ["Zn", "2h", 0.5, 0.5, 0.3043]], "relaxed_in": "r²SCAN", "starting_structure": "a calculated one from the Alexandria database"}, "ground_state": {"method": "r²SCAN", "program": "our DFT code", "energy_above_hull_meV_per_atom": 8, "magnetic_order": "none"}, "notes_on_the_results": {"notes": ["By Löwdin's projections in our DFT code, Au's d orbitals hold 9.78 electrons, and dxy + dx²−y² − (dxz + dyz)/2 − dz² is −0.01, with z along the axis of Vzz. These counts move charge from anions to cations, so they compare only between sites with like neighbours, and to about 0.03 electron. A positive imbalance makes Vzz more positive, but uneven p orbitals, which aren't counted, often outweigh it.", "The gradient at Pd1 and Pd2 is what is left of large parts that cancel. In our repeats of gradients over 0.3 × 10²¹ V/m² that passed our other checks, our DFT code's and VASP's sizes differed by over a quarter at 3 of 36 sites of Pd.", "The gradient at Au is less sure than the known error says. Those of linear gold(I) were 11 to 38% too small, and those of square-planar gold(III) up to 1.9 mm/s off, most of all where the measured one is near zero.", "At Pd1, Pd2, Zn1, Zn2 and Zn3, a coarser mesh of k-points may change the gradient by up to a quarter, or by 0.04 × 10²¹ V/m² where it is small."]}, "run_times": {"this_property": ["Our DFT code, r²SCAN single point with electric field gradients (10 atoms, 2,904 k-points): 2.1 min on 4 vCPUs (Intel Xeon).", "Our DFT code, r²SCAN single point with electric field gradients on a coarser k-mesh as a check (10 atoms, 1,296 k-points): 46 s on 4 vCPUs (Intel Xeon).", "Our DFT code, r²SCAN single point (10 atoms, 576 k-points): 25 s on 4 vCPUs (AMD EPYC).", "Together these used 13 vCPU-minutes."]}}